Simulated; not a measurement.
{"formula": "GdNiC2", "space_group": "Amm2", "property": "Bader charges", "method": {"name": "r²SCAN, with Bader's analysis of the density", "program": "our DFT code", "known_error": "In our tests on over 100 crystals, our DFT code's and VASP's mean charges of an element differed by 0.01 e in the median, and by about 0.3 e at most, in perchlorates, where our DFT code's match a calculation with all the electrons."}, "notes": ["A Bader charge is not an oxidation state: in a salt it's usually smaller, and in an alloy it also counts how the atoms share the space.", "Our own script averages the atoms' charges, and gives any maximum of the density on a bond between two like atoms of a non-metal or metalloid to those atoms.", "Electrons between the atoms, as in an electride, count as an atom's unless the density has a maximum there.", "The remaining notes are on the crystal's structure and ground state.", "r²SCAN can choose the wrong magnetic order in a metal."], "values": {"mean_charges_e": {"Gd": 1.74, "Ni": 0.11, "C": -0.93}, "mean_basin_volumes_Å3": {"Gd": 15.6, "Ni": 12.6, "C": 10.8}}, "structure": {"cell": {"a": 3.686, "b": 4.493, "c": 6.009}, "sites": [["Gd", "2a", 0, 0, 0], ["Ni", "2b", 0.5, 0, 0.3898], ["C", "4e", 0.5, 0.1519, 0.6993]], "relaxed_in": "r²SCAN", "starting_structure": "a calculated one from the Materials Project"}, "ground_state": {"method": "r²SCAN", "program": "our DFT code", "energy_above_hull_meV_per_atom": 0, "magnetic_order": "antiferromagnetic"}, "run_times": {"this_property": ["Our DFT code, r²SCAN single point with Bader charges (16 atoms, 1,152 k-points, spin-polarised): 3.2 min on 16 vCPUs (AMD EPYC)."]}}